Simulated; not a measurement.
{"property": "binding of a point defect to a dislocation", "host": "Ge", "host_structure": "diamond-cubic", "dislocation": "perfect screw dislocation", "burgers_vector": "1/2⟨110⟩, 4.02 Å long", "line": "⟨110⟩", "form": "glide set, reconstructed with a double period, which in r²SCAN lies 0.06 eV/Å above the lowest form found", "defect": "interstitial Fe", "series": ["Interstitials at the perfect screw dislocation (glide set) in Ge, by defect", "Interstitial Fe at the dislocations of Ge, by dislocation", "Interstitial Fe at the perfect screw dislocation (glide set) in diamond-cubic elements, by host"], "definition": "The defect's energy in the perfect crystal less that at its best place found at the core, each over the same cell without it, so that a positive value means attraction. The defect is defined by the atoms added and removed, and may take any shape. The main value has the Fermi level 48% of the way up each method's own gap, which is about as near to the middle as the clean cores stay neutral in HSE06, and on each side the charge that HSE06 makes stable there, among those found. The cores' own bands keep their filling.", "cell": "A periodic cell of 576 atoms, 16.1 Å long along the line, has two straight dislocations of opposite sign. Each lies 20 Å from the nearest other, and the cell was strained to cancel its mean stress, except along the line. They were begun undissociated, and the cell is too small for widely split partials. One dislocation takes the defect.", "method": "Plane-wave PAW DFT in our DFT code, at 0 K, with no vibrations or spin–orbit coupling. Every run has a cutoff of 330 eV (the middle of its fade, and below the program's default for many elements), with our DFT code's larger frozen core for Ge, and Gaussian smearing of 0.01 eV. r²SCAN relaxed the structures, at its own lattice. The values in HSE06 and a dielectric-dependent r²SCAN hybrid (5.6% exact exchange, which is 1/ε∞ in r²SCAN) are single points on those. Each supercell's energy follows our DFT code's search for lower electronic states, magnetic ones included. The reference is a perfect supercell of 576 atoms with the same length along the line. Forces are under 0.02 eV/Å, at the k-point (¼, ¼, ¼). Charged cells have Kumagai and Oba's correction, with r²SCAN's static permittivity (a mean of 17.7), and the two cells are aligned by the potential at the atoms farthest from the cores. A charge counts only where our own test finds its carriers bound to the defect, and not spread through the cell or along a core. A carrier that only a hybrid's own relaxation would trap is missed.", "search": "At the core the learned potential PET-OMat made 96 relaxations, from unlike hollows and other places and from random leaps. At each charge of the main search another learned potential relaxed 76 starts. In 216 more in all, the interstitial had changed places with a near atom. DFT relaxed 26 structures: the lowest of those, and at other charges its own lowest. The perfect crystal was searched likewise, with 7 in DFT.", "known_errors": "This kind of calculation missed its small check against measurements. In Si, r²SCAN binds neutral O 44% and neutral B 90% more strongly than measured, and neutral Au 53% more weakly, though measurements average over sites. A weaker check of sites, mostly against images of nitride alloys, passed with 9 of 10: in eight cases in GaN, AlN and diamond (four from one experiment) r²SCAN puts the solute on the observed side of the core, as its size alone would, and in GaN it picks the dislocation that gathers more Al, but not the one that gathers more Mg. Binding energies in other hosts, and the charge levels, are unchecked. In 15 repeats, a cell with 1.8 times the atoms changed r²SCAN's binding by 0.025 eV (3%) on average, and by up to 0.08 eV (20%) for a charged dopant in GaAs. In 5, a longer line changed it by 0.016 eV (1%) on average. In 29 random cases, two searches from different seeds, one twice as wide and neither with exchanges of atoms, gave main values within 0.05 eV in 25. For a vacancy and an interstitial in SiC they differed by 0.6 and 0.7 eV (19 and 66%). In 6 cases the energy at some charge differed by over 0.1 eV, so the other charges and the levels are less sure. On 67 bindings in 14 semiconductors, r²SCAN in VASP differed by 0.024 eV (2%) on average, and at most by 0.18 eV (43%), for Cu in InP. That leaves out five in which VASP ended in another spin state, and those in which it gave no value. In 58 tests of r²SCAN, PBEsol and RPBE on small cells, these settings gave forces within 0.5% of those at 600 eV with the default cores.", "doubts": ["Some of these results are doubtful; see the notes after them."], "charge": {"at_the_core": 1, "in_the_perfect_crystal": 1}, "binding_energy_eV": {"r²SCAN": 0.62, "HSE06": 0.64, "dielectric-dependent r²SCAN hybrid": 0.65}, "agreement": "All find attraction. They span 0.03 eV, or 5% of their mean size.", "by_charge": {"+2": {"r²SCAN at the core": "leaves holes in a band", "r²SCAN in the perfect crystal": "leaves holes in a band"}, "+1": {"r²SCAN at the core": "6 Ge at 2.48–2.95 Å, 3.0 μB, and metastable, as freeing carriers to a band gains 0.19 eV", "r²SCAN in the perfect crystal": "10 Ge at 2.51–2.95 Å, 3.0 μB"}, "0": {"r²SCAN at the core": "6 Ge at 2.33–2.43 Å, 2.0 μB", "r²SCAN in the perfect crystal": "10 Ge at 2.48–2.87 Å, 2.0 μB", "binding_eV": {"r²SCAN": 1.13, "HSE06": 0.99}}, "−1": {"r²SCAN at the core": "5 Ge at 2.38–2.53 Å, 3.0 μB, but not stable while the clean core is neutral, so the core itself may hold these carriers", "r²SCAN in the perfect crystal": "not calculated"}, "−2": {"r²SCAN at the core": "5 Ge at 2.35–2.50 Å, 2.0 μB, but not stable while the clean core is neutral, so the core itself may hold these carriers", "r²SCAN in the perfect crystal": "leaves electrons in a band"}}, "charge_levels": {"about": "Transitions between the charges that count, in eV above the perfect crystal's valence edge, so with no shallow, hydrogen-like ones. HSE06 has only the charges that r²SCAN makes stable, or nearly so, in or near its gap, at the core or in the crystal. The core's are given only within the window in which the clean core stays neutral, as judged by the clean array's bands and by opening a bond to trap two carriers.", "r²SCAN": {"crystal's_gap": 0.34, "in_the_perfect_crystal": {"+1/0": 0.33}, "window": [0.05, 0.15], "at_the_core": "none found", "binding_eV_with_the_Fermi_level_at_the_window's_ends": [0.86, 0.96]}, "HSE06": {"crystal's_gap": 0.77, "in_the_perfect_crystal": "none found", "window": [0.17, 0.42], "at_the_core": "none found", "binding_eV_with_the_Fermi_level_at_the_window's_ends": [0.64, 0.7]}}, "by_place": {"about": "r²SCAN's binding at each unlike place that it relaxed, with the charge 0 there and in the perfect crystal. It leaves out 3 where the defect didn't hold that charge or the other dislocation changed, which may be lower.", "columns": ["x from the core's middle (Å)", "y", "the clean site's volume (% over the crystal's)", "nearest atoms", "binding (eV)"], "rows": [[-1.1, -1.6, 4.5, "6 Ge at 2.33–2.43 Å", 1.13], [1.2, -3.3, 1.9, "6 Ge at 2.32–2.67 Å", 0.92], [3.4, 2.5, 2.6, "6 Ge at 2.37–2.96 Å, with 4 μB, for 2 in the crystal", 0.89], [0.2, 2.1, 2.6, "7 Ge at 2.37–2.74 Å", 0.84], [4.2, 2.0, 1.6, "8 Ge at 2.45–2.96 Å, with 4 μB, for 2 in the crystal", 0.6], [-4.4, -1.6, -0.1, "7 Ge at 2.37–2.65 Å, with 4 μB, for 2 in the crystal", 0.58], [-1.6, -3.8, 3.0, "4 Ge at 2.38–2.51 Å, with 4 μB, for 2 in the crystal", 0.46]]}, "structures_in_r²SCAN": {"about": "Of the main states. Atoms are given in Å from the guest, with z along the line, and at the core y normal to {111}. The crystal's nearest neighbours are 2.46 Å apart. An interstitial's clean site is the six nearest atoms of the clean cell. A Löwdin charge depends on its basis, and suits only a comparison of the two places.", "clean_core": {"period_ang": 8.03, "in_8.03_ang_of_line": {"rings_of_3_4_5_or_7_atoms": {"5": 4, "7": 8}, "atoms_without_their_four_usual_neighbours": {}}, "shortest_and_longest_bonds_ang": {"Ge–Ge": [2.4, 2.64]}, "least_and_greatest_bond_angle_deg": [92, 126]}, "at_the_core": {"ang_from_the_core's_middle": 0.9, "clean_site's_Voronoi_volume_percent_over_the_crystal's": 5.4, "electron's_potential_energy_at_the_clean_site_over_the_far_atoms'_eV": 0.0, "nearest_atoms": "6 Ge at 2.48–2.95 Å", "host_atoms_that_moved_over_0.3_bonds": 0, "Lowdin_charge_e": 0.87, "moment_added_to_the_cell_muB": 3.0, "guest's_Hirshfeld_moment_muB": 2.99, "charge_correction_eV": 0.04, "atoms": ["Fe 0.00 0.00 0.00", "Ge -1.57 1.12 1.56", "Ge -1.58 1.09 -1.59", "Ge -0.06 -2.25 1.66", "Ge 2.08 0.83 -1.73", "Ge 0.11 0.02 2.90", "Ge 0.01 -0.12 -2.94", "Ge 3.32 0.02 0.28", "Ge 1.14 -3.15 -0.34", "Ge 2.33 0.91 2.43", "Ge -0.04 -2.52 -2.48", "Ge -2.34 -3.12 1.04", "Ge 2.10 3.28 -1.09", "Ge -3.80 0.13 -1.63", "Ge -1.45 3.54 1.59", "Ge 3.47 -2.43 -0.04", "Ge -3.72 0.14 2.29", "Ge 0.90 4.17 1.04", "Ge -3.58 -2.30 -1.09", "Ge -1.42 3.44 -2.33"]}, "in_the_perfect_crystal": {"nearest_atoms": "10 Ge at 2.51–2.95 Å", "host_atoms_that_moved_over_0.3_bonds": 0, "Lowdin_charge_e": 0.82, "moment_added_to_the_cell_muB": 3.0, "guest's_Hirshfeld_moment_muB": 2.67, "charge_correction_eV": 0.04, "atoms": ["Fe 0.00 0.00 0.00", "Ge 1.27 -0.78 -2.02", "Ge 0.09 2.52 0.02", "Ge 1.26 -0.79 2.04", "Ge -2.41 -0.84 0.02", "Ge -1.12 -1.61 -1.97", "Ge -2.28 1.65 0.02", "Ge -1.13 -1.61 2.01", "Ge 1.26 1.70 -2.03", "Ge 2.44 -1.64 0.01", "Ge 1.25 1.70 2.06"]}}, "notes_on_the_results": {"doubts": ["With the guest taken out again, the dislocation relaxed up to 0.40 eV below the clean cell in r²SCAN. In every method such a fall is taken off the binding of each state whose core has changed in that way, which the main one's hasn't. A state that is only about halfway there is unsure by the whole fall, and a level includes any difference between its two charges' falls.", "In r²SCAN the clean cell would itself take up charge at that Fermi level, so the neutral line isn't the true reference there.", "Our DFT code warned of gap_may_close in HSE06 and the dielectric-dependent r²SCAN hybrid."]}, "run_times": ["r²SCAN relaxation of the host alone in the dipole's cell, with a search for lower electronic states, in our DFT code (576 atoms): 391 s on 32 vCPUs (AMD EPYC).", "a search of a defect's sites and shapes, with the learned potential PET-OMat, 2 runs (576 atoms): 171 to 273 s each on 16 vCPUs (Intel Xeon).", "r²SCAN relaxation of the defect in the dipole's cell, with a search for lower electronic states, in our DFT code, 26 runs (577 atoms): 54 to 208 s each on one H100.", "relaxations with a learned potential, and not DFT, 15 runs (577 atoms): 6 to 18 s each on one shared H100.", "r²SCAN relaxation of the host after the guest has left, in the dipole's cell, with a search for lower electronic states, in our DFT code, 5 runs (576 atoms): 28 to 41 s each on one H100.", "HSE06 single point of the defect in the dipole's cell, with a search for lower electronic states, in our DFT code, 4 runs (577 atoms): 148 to 295 s each on one H100.", "HSE06 single point of the host alone in the dipole's cell, with a search for lower electronic states, in our DFT code (576 atoms): 47 s on one H200.", "r²SCAN relaxation of carriers that the clean core traps, in the dipole's cell, with a search for lower electronic states, in our DFT code, 2 runs (576 atoms): 489 to 642 s each on 32 vCPUs (AMD EPYC).", "dielectric-dependent r²SCAN hybrid single point of the defect in the dipole's cell, with a search for lower electronic states, in our DFT code (577 atoms): 141 s on one H100.", "dielectric-dependent r²SCAN hybrid single point of the host alone in the dipole's cell, with a search for lower electronic states, in our DFT code (576 atoms): 63 s on one H100.", "r²SCAN relaxation of the host alone in the perfect supercell, with a search for lower electronic states, in our DFT code (576 atoms): 359 s on 32 vCPUs (AMD EPYC).", "r²SCAN relaxation of the defect in the perfect supercell, with a search for lower electronic states, in our DFT code, 7 runs (577 atoms): 52 to 165 s each on one H100.", "HSE06 single point of the defect in the perfect supercell, with a search for lower electronic states, in our DFT code, 2 runs (577 atoms): 89 to 172 s each on one H100.", "HSE06 single point of the host alone in the perfect supercell, with a search for lower electronic states, in our DFT code (576 atoms): 46 s on one H200.", "dielectric-dependent r²SCAN hybrid single point of the defect in the perfect supercell, with a search for lower electronic states, in our DFT code (577 atoms): 167 s on one H100.", "dielectric-dependent r²SCAN hybrid single point of the host alone in the perfect supercell, with a search for lower electronic states, in our DFT code (576 atoms): 62 s on one H200."]}